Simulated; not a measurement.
{"material": "amorphous Al₅₆Si₄₄ oxynitride with 29% N", "nominal_atomic_percent": {"Al": 22.38, "N": 17.41, "O": 42.62, "Si": 17.58}, "how_its_cells_were_made": "The learned potential PET-MAD-S 1.6 cooled 6 melts of about 100 atoms (starting temperature 3600 to 4000 K) at 79 to 89 K/ps, with its pressure corrected to DFT's, to 45% of their starting temperature, and then to 300 K in a few ps. VASP, in r²SCAN+rVV10 without spin, then relaxed each glass's atoms and volume at 0 K. Springs kept the hot anions from pairing. So fast a quench leaves more disorder than a real glass has, and the composition may really crystallise or unmix.", "cell": "Number 3 of 6. One cell's values scatter about the glass's.", "atoms_in_the_cell": {"Al": 21, "N": 17, "O": 42, "Si": 18}, "structure": {"method": "A learned potential's quench, last relaxed in r²SCAN+rVV10 by our DFT code.", "cubic_cell_side_angstrom": 10.254, "positions_angstrom": {"Al": [[3.98, 1.3, 9.72], [7.21, 1.63, 10.11], [9.78, 5.68, 1.85], [1.03, 1.97, 2.93], [0.57, 6.68, 4.21], [3.85, 6.95, 0.42], [3.2, 7.7, 7.44], [7.25, 1.54, 5.39], [0.9, 7.78, 9.71], [2.42, 5.24, 2.82], [1.23, 9.74, 4.37], [2.13, 9.9, 1.08], [5.74, 10.18, 7.81], [9.53, 8.75, 2.1], [4.31, 2.05, 5.29], [8.61, 10.23, 7.78], [0.03, 1.92, 6.06], [6.46, 9.42, 3.36], [8.73, 4.18, 4.58], [7.14, 6.73, 1.02], [1.58, 4.97, 9.68]], "N": [[3.9, 6.28, 6.5], [6.65, 5.96, 2.71], [3.96, 1.62, 1.26], [1.27, 1.86, 7.41], [5.76, 4.44, 7.8], [5.7, 1.68, 6.66], [1.48, 4.57, 7.87], [9.71, 2.64, 2.21], [3.27, 3.47, 5.93], [0.25, 6.56, 6.1], [9.16, 5.72, 3.64], [7.01, 1.86, 1.67], [8.87, 4.84, 7.83], [4.97, 3.79, 1.9], [10.13, 4.66, 0.28], [6.68, 6.66, 7.47], [5.67, 7.56, 0.48]], "O": [[3.36, 0.62, 5.17], [2.35, 0.41, 9.62], [0.63, 1.33, 4.54], [3.46, 8.73, 0.9], [5.68, 2.21, 9.37], [3.64, 2.56, 8.32], [5.31, 2.01, 3.86], [9.89, 6.79, 9.11], [5.23, 8.97, 4.49], [7.41, 4.54, 5.65], [6.88, 9.39, 6.73], [7.74, 8.26, 2.97], [4.89, 10.01, 9.46], [1.52, 8.12, 7.98], [10.07, 0.05, 8.76], [7.28, 0.29, 8.89], [0.84, 2.19, 10.15], [8.93, 8.4, 7.36], [4.19, 9.14, 6.96], [2.58, 8.54, 4.84], [8.16, 2.59, 4.17], [7.7, 7.31, 5.21], [7.58, 5.5, 10.12], [5.68, 9.89, 1.88], [7.46, 0.42, 4.04], [8.6, 2.57, 9.79], [9.06, 0.17, 2.1], [2.27, 3.42, 2.58], [1.08, 6.18, 2.42], [2.15, 5.56, 4.52], [3.84, 6.04, 2.05], [8.67, 1.28, 6.53], [8.95, 7.16, 1.28], [10.13, 3.8, 5.72], [2.11, 6.59, 10.19], [0.25, 8.38, 3.58], [0.45, 9.44, 5.98], [1.75, 0.36, 2.63], [0.69, 8.89, 0.79], [2.89, 4.09, 0.15], [4.15, 6.88, 8.8], [4.62, 4.97, 4.25]], "Si": [[1.0, 1.12, 8.91], [5.45, 2.15, 2.23], [3.9, 9.36, 5.27], [9.01, 5.46, 9.42], [5.29, 2.83, 7.9], [8.33, 1.51, 2.74], [3.48, 5.1, 5.4], [2.34, 3.17, 7.34], [0.26, 8.09, 6.81], [7.46, 7.89, 6.66], [7.76, 6.76, 3.69], [5.1, 9.09, 0.64], [0.11, 5.03, 6.91], [7.3, 5.04, 7.17], [5.18, 5.22, 2.75], [9.79, 2.95, 0.54], [3.46, 3.24, 1.36], [5.09, 6.04, 7.7]]}}, "density": {"method": "The volume that VASP's r²SCAN+rVV10 gave after the learned potential's quench.", "known_error": "It was 4% from the measured density (root mean square) in 45 oxide glasses and dense films.", "g_per_cm3": 3.05}, "thermal_conductivity": {"method": "Calculated by the harmonic theory of Allen and Feldman, in r²SCAN+rVV10 without spin, by our plane-wave PAW DFT code. That relaxed the cell's atoms again at its volume, to 0.003 eV/Å, and found its force constants by perturbation theory, at 500 eV and Γ. They were interpolated to 4×4×4 wavevectors, with the long-ranged forces of the Born charges. A mode's diffusivity sums its couplings to the others by the heat flux, and we gave that sum's delta function a Gaussian's standard deviation of 1.7 meV, which is four spacings of the lower half of the modes. The modes have Bose–Einstein statistics, and the structure is frozen at every temperature. Anharmonicity, the long free paths of sound waves, any electrons' heat and a film's interfaces are left out.", "known_error": "It usually reads low, and it failed its check on films. For about 55 bulk oxide glasses at room temperature, it gave a median 0.8 of the measured value, and 0.65 to 1.1 for eight in ten. About a quarter of those were measured as diffusivities, which we multiplied by our own heat capacities. For 19 oxide and nitride films the median was 0.8 too, but that range was 0.5 to 1.6, and it predicted the changes between one laboratory's films no better than assuming none. In–Zn and In–Ga–Zn oxides read 0.45 to 0.75, and no oxide of Hf or Zr could be checked. Other temperatures are nearly unchecked, and the cold values can be much lower still, as Si₃N₄'s was at 100 K.", "at_300_k_w_per_m_k": 1.36, "along_x_y_and_z_at_300_k_w_per_m_k": [1.42, 1.23, 1.43], "by_temperature_w_per_m_k": {"100 K": 0.534, "150 K": 0.836, "200 K": 1.06, "250 K": 1.23, "300 K": 1.36, "400 K": 1.53, "500 K": 1.62, "600 K": 1.69}}, "dielectric_response": {"method": "Perturbation theory in r²SCAN+rVV10 by our DFT code, on a shifted 2×2×2 mesh, with the ions' part from the harmonic modes at Γ. One soft mode can dominate that part in a cell.", "known_error": "These weren't themselves checked against measurements. In 356 oxide cells both constants were a median 2% above those of a method in VASP, whose static constant erred by about 25% against measured oxides. That one was 1.6 to 1.8 times too high for five of nine films with much La or Zr, and only 0.4 to 0.6 of the four highest measured constants, those of Nb₂O₅, SrTa₂O₆, LaLuO₃ and a bismuth borate.", "electronic_dielectric_constant": 3.12, "static_dielectric_constant": 8.16, "mean_born_charges_e": {"Al": 2.86, "N": -2.2, "O": -1.9, "Si": 3.18}}, "run_times": ["r²SCAN+rVV10 relaxation, perturbation theory with a field and Allen–Feldman sums in our DFT code (98 atoms): 324 s on 16 vCPUs (AMD EPYC)."]}